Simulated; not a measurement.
{"formula": "GaSiTe", "space_group": "R-3m", "property": "relaxed structure and formation energy", "method": {"name": "r²SCAN+rVV10", "program": "dft", "known_error": "On layered crystals in our tests, it missed measured formation enthalpies by 0.08 eV per atom and volumes by 1.9% on average. Its competing phases and elements may have used any of our builds. Put on one zero, their energies agreed within 0.13 meV per atom in nine of ten, but about one magnetic run in fifty ended in another state."}, "notes": ["The values with spin–orbit coupling rest on a further run, with no atom moved. All the others leave it out.", "The hull is built from a list of measured and predicted phases of these elements, in the same method. Most of those were relaxed by a learned potential and then loosely by DFT, which in a few left the potential's cell as it was.", "The formation energy is relative to α-Ga, diamond Si and trigonal Te.", "Our list of phases has no other structure of this formula, so none was compared.", "Without spin–orbit coupling, a narrow gap in r²SCAN+rVV10 of a compound of Sb, Te, Hg or Tl can be too wide as well as too narrow."], "values": {"formation_energy_eV_per_atom": -0.252, "energy_above_hull_meV_per_atom": 25, "cohesive_energy_eV_per_atom": 3.7, "band_gap_eV": 0.78, "gap_is_direct": false, "least_direct_gap_eV": 1.26, "density_g_per_cm3": 4.69, "volume_Å3_per_atom": 26.61, "magnetic_order": "none", "formation_energy_with_spin_orbit_eV_per_atom": -0.247, "band_gap_with_spin_orbit_eV": 0.71, "least_direct_gap_with_spin_orbit_eV": 1.18, "dimensions_of_bonding": 2, "is_polar": false, "nearest_neighbours_Å": {"Ga–Si": 2.39, "Ga–Te": 2.64}, "neighbours": {"Ga": "1 Si at 2.39 Å and 3 Te at 2.64 Å [GaSiTe₃ tetrahedron, angles 98 to 119°]", "Si": "1 Ga at 2.39 Å and 3 Si at 2.41 Å", "Te": "3 Ga at 2.64 Å [TeGa₃ trigonal pyramid]"}, "shortest_distances_of_other_pairs_Å": {"Ga–Ga": 3.98}, "lowest_mixture_of_other_formulas": [{"formula": "GaTe", "space_group": "C2/m", "share_of_atoms": 0.667, "formation_energy_eV_per_atom": -0.416, "structure_is_from": "the Materials Project"}, {"formula": "Si", "share_of_atoms": 0.333}], "energy_above_that_mixture_meV_per_atom": 25}, "structure": {"cell": {"a": 3.982, "c": 34.869}, "sites": [["Ga", "6c", 0, 0, 0.2455], ["Si", "6c", 0, 0, 0.177], ["Te", "6c", 0, 0, 0.3841]], "relaxed_in": "r²SCAN+rVV10", "before_relaxation": {"source": "a calculated one, made by putting other elements into a structure from the Materials Project or the Crystallography Open Database and relaxing it with the learned potential PET-OMat", "space_group": "R-3m", "cell": {"a": 4.032, "c": 37.376}, "sites": [["Ga", "6c", 0, 0, 0.2408], ["Si", "6c", 0, 0, 0.1762], ["Te", "6c", 0, 0, 0.3911]]}}, "notes_on_the_results": {"notes": ["DFT reaches this structure both by itself and after a learned potential has taken the relaxation's first steps. No distortion of lower symmetry was looked for, except any that an order of spins or orbitals brings, so the crystal may be unstable against one.", "Through its 3 Te, Ga shares corners with 6 Ga (Ga–Te–Ga 98°). That count leaves out Si.", "The strongest bonds, judged by their lengths, form layers, and the shortest contact between those is Te–Te at 4.22 Å.", "The relaxed crystal is itself among the listed phases, one built by analogy with a form of GaGeTe.", "No moments survive from a start with parallel spins.", "The band gap is indirect, from the zone-boundary point k = (0, 0, 1.5) to a point near k = (0, 0.43, 0.5). The least direct gap lies at the zone-boundary point k = (0, 0, 1.5). Here k is in the reciprocal axes of the conventional cell."]}, "run_times": {"relaxation_and_ground_state": ["r²SCAN+rVV10 single point, 3 runs (6 atoms): from 5 s (64 k-points, spin-polarised) to 10 s (100 k-points, spin-polarised) on 4 vCPUs (Intel Xeon), summing to 20 s.", "r²SCAN+rVV10 relaxation, 4 runs (6 atoms): from 5 s (49 k-points, 6 steps) to 25 s (338 k-points, 2 steps) on 4 vCPUs, summing to 52 s.", "r²SCAN+rVV10 single point with band energies, 2 runs (6 atoms, 169 k-points): 9 s (bands at 89 k-points) and 9 s (bands at 14 k-points) on 4 vCPUs (Intel Xeon).", "r²SCAN+rVV10+SOC single point with band energies (6 atoms, 100 k-points, bands at 10 k-points): 33 s on 4 vCPUs (AMD EPYC 7R43).", "Together these used 8.2 vCPU-minutes."]}}